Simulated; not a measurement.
{"formula": "Pt3Te4", "space_group": "R-3m", "property": "Raman spectrum", "method": {"name": "harmonic modes at Γ, from force constants by displacements in r²SCAN+rVV10", "program": "The DFT code, with our own scripts for the modes and their symmetries", "known_error": "In our tests on 8 metals, half of 23 measured Raman lines were met within 2.1%, but three were 13 to 15% off."}, "notes": ["The lines' areas aren't calculated.", "The k-points can move a metal's low modes far: in our tests a denser mesh raised one by half in one metal, and made a large imaginary one real in another.", "The values leave out spin–orbit coupling."], "caution": "Some of these results are doubtful; see the notes after them.", "values": {"lines_allowed_by_symmetry": 6, "strongest_line_cm-1": null, "strongest_line_percent_of_area": null, "strongest_line_efficiency_1e-9_per_cm_per_sr": null, "total_efficiency_1e-9_per_cm_per_sr": null, "lines": [{"frequency_cm-1": 89, "symmetry": "Eg", "kinetic_energy_and_motion": "Te 64%, Pt 36%"}, {"frequency_cm-1": 115, "symmetry": "A1g", "kinetic_energy_and_motion": "Te 55%, Pt 45%"}, {"frequency_cm-1": 121, "symmetry": "Eg", "kinetic_energy_and_motion": "Te 100%"}, {"frequency_cm-1": 155, "symmetry": "A1g", "kinetic_energy_and_motion": "Te 99%"}, {"frequency_cm-1": 167, "symmetry": "A1g", "kinetic_energy_and_motion": "Pt 54%, Te 46%"}, {"frequency_cm-1": 179, "symmetry": "Eg", "kinetic_energy_and_motion": "Pt 63%, Te 37%; stretches Pt–Te"}], "optical_modes_by_where_symmetry_allows_them": {"Raman": "3A1g + 3Eg", "infrared": "3A2u + 3Eu"}}, "structure": {"cell": {"a": 3.996, "c": 35.965}, "sites": [["Pt", "3a", 0, 0, 0], ["Pt", "6c", 0, 0, 0.1464], ["Te", "6c", 0, 0, 0.2949], ["Te", "6c", 0, 0, 0.4459]], "relaxed_in": "r²SCAN+rVV10", "starting_structure": "a measured one from the Crystallography Open Database"}, "ground_state": {"method": "r²SCAN+rVV10", "program": "dft", "energy_above_hull_meV_per_atom": 0, "magnetic_order": "none"}, "notes_on_the_results": {"notes": ["In r²SCAN+rVV10 the crystal has no gap, so any laser would be in resonance.", "A separate calculation of its harmonic spectrum, by frozen waves, found no imaginary mode at its own wavevectors."]}, "run_times": {"this_property": ["r²SCAN+rVV10 finite-difference Γ-point phonons with their ground state (7 atoms, 675 k-points): 2.9 min on 16 vCPUs (AMD EPYC)."]}}